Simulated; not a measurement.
{"formula": "Tl2HgSiS4", "space_group": "I-42m", "property": "Bader charges", "method": {"name": "r²SCAN+rVV10, with Bader's analysis of the density", "program": "our DFT code", "known_error": "In our tests on over 100 crystals, our DFT code's and VASP's mean charges of an element differed by 0.01 e in the median, and by about 0.3 e at most, in perchlorates, where our DFT code's match a calculation with all the electrons."}, "notes": ["A Bader charge is not an oxidation state: in a salt it's usually smaller, and in an alloy it also counts how the atoms share the space.", "Our own script averages the atoms' charges, and gives any maximum of the density on a bond between two like atoms of a non-metal or metalloid to those atoms.", "The values leave out spin–orbit coupling.", "The remaining notes are on the crystal's structure and ground state.", "The gap in r²SCAN+rVV10 is typically 20 to 30% too narrow, by our tests.", "With spin–orbit coupling a gap in r²SCAN+rVV10 is usually too narrow, so it needn't be nearer the real one than the gap without."], "structure": {"cell": {"a": 7.706, "c": 6.526}, "sites": [["Tl", "4c", 0, 0.5, 0], ["Hg", "2a", 0, 0, 0], ["Si", "2b", 0, 0, 0.5], ["S", "8i", 0.1566, 0.1566, 0.2997]], "relaxed_in": "r²SCAN+rVV10", "starting_structure": "a calculated one, made by putting other elements into a structure from the Materials Project or the Crystallography Open Database and relaxing it with the learned potential PET-OMat"}, "values": {"mean_charges_e": {"Tl": 0.63, "Hg": 0.59, "Si": 2.66, "S": -1.13}, "mean_basin_volumes_Å3": {"Tl": 26.5, "Hg": 23.1, "Si": 5.9, "S": 27.9}}, "ground_state": {"method": "r²SCAN+rVV10", "program": "our DFT code", "energy_above_hull_meV_per_atom": 23, "magnetic_order": "none"}, "run_times": {"this_property": ["Our DFT code, r²SCAN+rVV10 single point with Bader charges (8 atoms, 192 k-points): 39 s on 4 vCPUs (Intel Xeon)."]}}